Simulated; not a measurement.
{"film": "amorphous In–Zn oxide (In:Zn = 2:1)", "defect": "an oxygen vacancy", "method": "Plane-wave PAW DFT in VASP 6.6.1, with the potentials In_d, Ga_d_GW, Zn, O and H, at 450 eV, in a periodic amorphous cell of about 72 metal atoms, made self-consistent at the one k-point (¼, ¼, ¼). Each run begins with a rough one in PBEsol, which in a charged cell gives a BRMIX warning, as it starts from neutral atoms. Every run is a single point at a structure that r²SCAN relaxed in our DFT code, in a cell that a learned potential had quenched. A defect's structure is a minimum from a search about one site. It needn't be the lowest there, nor its charge the stable one. The cell has one defect for about 100 O, and a uniform background cancels any charge. Its O are matched to the perfect film's by the least movement, which also names any vacant site, and a distance from the defect is from the nearest of that site and its H. The O K edge is the absorption of X-rays by one O's 1s electron, in the dipole approximation, as the mean of three polarisations. The cell is made self-consistent, without spin, with a whole 1s electron or half of one taken from that O and from the cell, in the meta-GGA r²SCAN or LAK. With that density held, the empty levels are found at four special k-points. A line's energy is its level, plus the cost in total energy of the whole hole in the same functional, plus one constant for each method, which puts crystalline ZnO's highest peak at 537.6 eV, the median of seven published spectra, which span 1.1 eV. Lines are Gaussians, 1 eV wide at half height, and there are no vibrations or excitations of a second electron. Everything is for 528 to 548 eV. The edge is where the cross-section first reaches 0.25 Mb, the mean energy is weighted by it, and a peak is a maximum that stands out by 3% of the highest. An initial-state shift is the depth of r²SCAN's 1s level with no hole, less the mean in the perfect cell. For that, the levels of the half of the atoms that lie furthest from the defect are aligned with the perfect cell's. The O is the hydroxyl's, or at a vacancy the one within 4 Å whose level the vacancy changes most, up or down. It's compared with the O at the same site of the perfect film. A film's spectrum would be the mean over all its O. The initial-state shifts aren't corrected for the charged defect's periodic images or background. In, Ga and Zn count as bonded to O within 2.65, 2.35 and 2.5 Å, and to H within 2.45, 2.2 and 2.25, and H to O within 1.3.", "film's_making": "The film is modelled by 8 cubic, periodic and stoichiometric cells of 168 atoms, with no surface and no hydrogen of their own. A learned potential cooled each from a melt, at 30 K/ps from 1,900 to 700 K, at no pressure. Most compositions were cooled more slowly, but those like this one then tend to crystallise. r²SCAN relaxed the cells to zero pressure, though a cube keeps a shear stress of about 1 GPa, and aged them: it put a vacancy (neutral, and +2) or a proton at each O, or a hydride beside each metal atom, relaxed, undid that and relaxed again, and kept any form that was over 0.04 eV lower with no O–O or metal–metal bond. A wider search can still find lower ones. A sputtered or ALD film isn't made so, and its structure may differ.", "known_errors": "At three sites in r²SCAN with a whole hole, a 3×3×3 mesh in place of the four k-points changed the cross-section by 1% on average, and moved the edge and peaks by at most 0.1 eV, though a faint peak can come or go. No larger cell was tried, and no second code has repeated a spectrum.", "lab_check": "Six measured peaks of crystalline β-Ga₂O₃, In₂O₃ and Mg(OH)₂ were compared with our nearest ones. On the scale that we had fixed beforehand, from the highest peaks of ZnO and MgO, r²SCAN's with a whole hole were 1.0 eV off on average, or 30% of the peaks' spacing, which misses our bar of 15%. That matched different peaks of MgO, so after seeing the spectra we set the scale here on ZnO alone. On it the miss is 0.5 eV (15%) with a whole hole in either functional, which is no fresh test. Half a hole does as well on the oxides, but gives no separate first peak in the hydroxide. The heights weren't checked, and we found no measured spectrum of a film like these or of a defect.", "series": "O K edges: oxygen vacancies in amorphous In–Zn oxide (In:Zn = 2:1)", "cell": {"name": "cell 1, site 102, from a later search", "atoms_with_no_defect": "In48 Zn24 O96", "side_Å": 13.05, "film's_density_g/cm³": 6.48}, "charge": "+2", "metals_about_the_vacant_site_in_the_perfect_film": "In3Zn", "atoms_within_4_Å_of_the_defect_or_described_below,_by_their_numbers_in_this_cell,_xyz_in_Å": "the vacant site: 0.00 0.00 0.00; O 110: 0.14 1.05 -1.36; Zn 58: -1.79 0.27 -0.91; In 35: 0.95 -2.03 0.83; In 6: 2.21 0.57 -0.98; O 79: 0.99 -0.46 2.26; In 26: -1.35 1.12 1.91; O 102: 0.71 -2.35 -1.20; O 149: -1.42 2.60 0.48; O 73: 2.86 -0.86 0.32; O 111: -2.92 0.18 0.72; O 104: -1.16 -2.65 1.05; O 163: 1.99 2.45 0.21; O 128: -2.36 -1.68 -1.30; In 23: 0.22 3.20 -0.74; O 88: -2.41 0.83 -2.65; O 99: -1.51 -0.40 3.36; O 98: 0.17 2.07 3.09; In 28: -1.10 -3.38 -1.12; In 19: -0.44 1.52 -3.39; O 137: 2.43 -0.66 -2.79; In 18: 3.10 -0.51 2.37; O 105: -0.35 -0.65 -3.91; In 13: -3.38 -2.07 0.52", "about_this_form": ["A wider search in r²SCAN has since found a lower form at this site and charge."], "O": "atom 110", "is": "the most changed O within 4 Å", "neighbours_(and_how_many_O_each_metal_has)": "Zn at 2.13 Å (4 O), In at 2.16 Å (6 O), In at 2.16 Å (5 O), In at 2.24 Å (6 O)", "from_the_defect_Å": 1.73, "in_the_perfect_film": "In at 2.03 Å (6 O), In at 2.07 Å (6 O), In at 2.13 Å (6 O)", "moved_from_there_Å": 1.38, "initial-state_shift_in_r²SCAN_eV": 0.63, "of_which_the_change_from_the_perfect_film_eV": 0.96, "absorption_in_the_perfect_film": {"cross-section_in_Mb_at_every_0.5_eV_from_528_eV": {"r²SCAN, whole hole": "0.00 0.00 0.00 0.00 0.02 0.06 0.16 0.34 0.52 0.70 0.94 1.01 0.77 0.55 0.46 0.44 0.49 0.57 0.64 0.65 0.63 0.68 0.67 0.57 0.52 0.53 0.55 0.55 0.51 0.44 0.41 0.43 0.41 0.37 0.38 0.40 0.41 0.41 0.43 0.42 0.41", "r²SCAN, half a hole": "0.00 0.00 0.00 0.02 0.05 0.12 0.24 0.37 0.52 0.73 0.99 1.07 0.89 0.67 0.54 0.53 0.60 0.70 0.70 0.67 0.74 0.81 0.76 0.68 0.64 0.63 0.65 0.68 0.64 0.56 0.54 0.52 0.45 0.43 0.45 0.45 0.45 0.47 0.48 0.48 0.48", "LAK, whole hole": "0.00 0.00 0.00 0.00 0.02 0.06 0.17 0.35 0.51 0.67 0.88 0.95 0.76 0.56 0.47 0.44 0.50 0.57 0.61 0.59 0.58 0.65 0.64 0.55 0.50 0.51 0.53 0.53 0.51 0.44 0.41 0.43 0.41 0.37 0.37 0.40 0.41 0.41 0.42 0.40 0.40"}, "peaks_in_eV_(and_Mb)": {"r²SCAN, whole hole": "533.3 (1.02), 538.7 (0.70), 541.3 (0.56)", "r²SCAN, half a hole": "533.4 (1.08), 536.7 (0.72), 538.5 (0.81), 541.5 (0.68)", "LAK, whole hole": "533.4 (0.96), 537.1 (0.61), 538.7 (0.66), 541.4 (0.53)"}, "edge_eV": {"r²SCAN, whole hole": 531.27, "r²SCAN, half a hole": 531.04, "LAK, whole hole": 531.22}, "mean_energy_eV": {"r²SCAN, whole hole": 538.72, "r²SCAN, half a hole": 538.78, "LAK, whole hole": 538.73}}, "absorption_with_the_defect": {"cross-section_in_Mb_at_every_0.5_eV_from_528_eV": {"r²SCAN, whole hole": "0.00 0.00 0.00 0.00 0.00 0.02 0.09 0.28 0.58 0.89 1.01 1.10 1.09 0.91 0.70 0.51 0.45 0.46 0.48 0.51 0.54 0.57 0.64 0.73 0.69 0.59 0.52 0.47 0.43 0.46 0.46 0.41 0.36 0.35 0.33 0.31 0.30 0.30 0.32 0.31 0.30", "r²SCAN, half a hole": "0.00 0.00 0.00 0.00 0.02 0.07 0.18 0.36 0.61 0.80 0.98 1.21 1.28 1.14 0.87 0.67 0.58 0.53 0.58 0.62 0.63 0.67 0.81 0.85 0.79 0.74 0.68 0.58 0.58 0.60 0.54 0.47 0.44 0.41 0.38 0.36 0.35 0.36 0.35 0.33 0.33", "LAK, whole hole": "0.00 0.00 0.00 0.00 0.00 0.02 0.11 0.32 0.62 0.89 0.97 1.04 1.06 0.91 0.68 0.50 0.43 0.44 0.46 0.49 0.52 0.55 0.61 0.70 0.66 0.57 0.51 0.46 0.42 0.44 0.45 0.41 0.37 0.35 0.34 0.31 0.30 0.30 0.31 0.30 0.29"}, "peaks_in_eV_(and_Mb)": {"r²SCAN, whole hole": "533.7 (1.12), 539.6 (0.74), 542.8 (0.47)", "r²SCAN, half a hole": "533.9 (1.29), 539.3 (0.86)", "LAK, whole hole": "533.8 (1.07), 539.6 (0.70), 542.8 (0.46)"}, "edge_eV": {"r²SCAN, whole hole": 531.43, "r²SCAN, half a hole": 531.21, "LAK, whole hole": 531.35}, "mean_energy_eV": {"r²SCAN, whole hole": 538.19, "r²SCAN, half a hole": 538.27, "LAK, whole hole": 538.18}}, "change_from_the_perfect_film_eV": {"edge": {"r²SCAN, whole hole": 0.17, "r²SCAN, half a hole": 0.18, "LAK, whole hole": 0.13}, "mean energy": {"r²SCAN, whole hole": -0.53, "r²SCAN, half a hole": -0.51, "LAK, whole hole": -0.55}}, "run_times": ["r²SCAN ground state, with core levels and field gradients, in VASP, 2 runs (167 to 168 atoms): 554 to 677 s each on 16 vCPUs (AMD EPYC, Intel Xeon).", "r²SCAN single point with a core hole, and its absorption at that density, in VASP, 2 runs (167 to 168 atoms): 1,802 to 1,882 s each on 16 vCPUs (AMD EPYC, Intel Xeon).", "r²SCAN single point with half a core hole, and its absorption at that density, in VASP, 2 runs (167 to 168 atoms): 1,910 to 2,474 s each on 16 vCPUs (AMD EPYC, Intel Xeon).", "LAK single point with a core hole, and its absorption at that density, in VASP, 2 runs (167 to 168 atoms): 1,893 to 2,329 s each on 16 vCPUs (AMD EPYC, Intel Xeon).", "LAK ground state, with core levels and field gradients, in VASP, 2 runs (167 to 168 atoms): 657 to 855 s each on 16 vCPUs (Intel Xeon)."]}